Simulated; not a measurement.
{"formula": "C9H16B9NO", "space_group": "P-1", "property": "Bader charges", "method": {"name": "r²SCAN+rVV10, with Bader's analysis of the density", "program": "our DFT code", "known_error": "In our tests on over 100 crystals, our DFT code's and VASP's mean charges of an element differed by 0.01 e in the median, and by about 0.3 e at most, in perchlorates, where our DFT code's match a calculation with all the electrons."}, "notes": ["Sites are numbered by element in the order of the structure's list, and are given only where an element's atoms differ by 0.05 e or more.", "A Bader charge is not an oxidation state: in a salt it's usually smaller, and in an alloy it also counts how the atoms share the space.", "Our own script averages the atoms' charges, and gives any maximum of the density on a bond between two like atoms of a non-metal or metalloid to those atoms.", "The remaining notes are on the crystal's structure and ground state.", "In a crystal of molecules, the gap in r²SCAN+rVV10 was typically 35 to 45% narrower than by G₀W₀ in our tests."], "values": {"mean_charges_e": {"C": -0.14, "H": -0.24, "B": 0.88, "O": -1.33, "N": -1.53}, "charges_of_unlike_sites_e": {"C1": -1.19, "C2": -1.28, "C3": 1.35, "C4": -0.01, "C5": -0.02, "C6": -0.04, "C7": 0.01, "C8": -0.01, "C9": -0.02, "H1": 0.07, "H2": -0.63, "H3": -0.61, "H4": -0.61, "H5": -0.63, "H6": 0.46, "H7": 0.07, "H8": -0.61, "H9": 0.04, "H10": 0.09, "H11": -0.52, "H12": 0.07, "H13": -0.61, "H14": 0.1, "H15": 0.07, "H16": -0.62, "B1": 1.2, "B2": 0.56, "B3": 1.07, "B4": 0.96, "B5": 0.63, "B6": 0.38, "B7": 0.92, "B8": 0.83, "B9": 1.39}, "mean_basin_volumes_Å3": {"C": 10.9, "H": 8.4, "B": 5.8, "O": 14.2, "N": 15.2}}, "structure": {"cell": {"a": 6.534, "b": 10.076, "c": 10.051, "alpha": 91.6, "beta": 92.28, "gamma": 106.9}, "sites": [["C", "2i", 0.0501, 0.3064, 0.3946], ["C", "2i", 0.1977, 0.4445, 0.3441], ["C", "2i", 0.3105, 0.2308, 0.9593], ["C", "2i", 0.32, 0.9022, 0.2426], ["C", "2i", 0.353, 0.2203, 0.7143], ["C", "2i", 0.3757, 0.8727, 0.371], ["C", "2i", 0.4098, 0.1912, 0.8436], ["C", "2i", 0.4285, 0.8721, 0.1357], ["C", "2i", 0.4594, 0.1874, 0.6074], ["H", "2i", 0.0274, 0.3082, 0.5009], ["H", "2i", 0.0149, 0.0578, 0.3671], ["H", "2i", 0.1387, 0.6043, 0.1654], ["H", "2i", 0.1183, 0.9053, 0.9246], ["H", "2i", 0.1616, 0.5165, 0.6223], ["H", "2i", 0.1929, 0.3762, 0.8771], ["H", "2i", 0.1925, 0.9494, 0.226], ["H", "2i", 0.2643, 0.6382, 0.9194], ["H", "2i", 0.2235, 0.2659, 0.6967], ["H", "2i", 0.2645, 0.527, 0.4187], ["H", "2i", 0.3639, 0.292, 0.2749], ["H", "2i", 0.2932, 0.8986, 0.455], ["H", "2i", 0.3446, 0.8209, 0.6711], ["H", "2i", 0.3854, 0.8938, 0.0355], ["H", "2i", 0.4122, 0.2071, 0.5069], ["H", "2i", 0.5021, 0.4893, 0.1948], ["B", "2i", 0.0473, 0.1661, 0.3145], ["B", "2i", 0.0511, 0.8115, 0.8447], ["B", "2i", 0.071, 0.583, 0.6829], ["B", "2i", 0.1055, 0.4868, 0.1937], ["B", "2i", 0.1251, 0.6537, 0.8477], ["B", "2i", 0.1283, 0.347, 0.0957], ["B", "2i", 0.1731, 0.7643, 0.7099], ["B", "2i", 0.2312, 0.2307, 0.1828], ["B", "2i", 0.3311, 0.4184, 0.2221], ["O", "2i", 0.3307, 0.1739, 0.0728], ["N", "2i", 0.205, 0.324, 0.96]], "relaxed_in": "r²SCAN+rVV10", "starting_structure": "a measured one from the Crystallography Open Database"}, "ground_state": {"method": "r²SCAN+rVV10", "program": "our DFT code", "energy_above_hull_meV_per_atom": 229, "magnetic_order": "none"}, "notes_on_the_results": {"notes": ["The remaining notes are on the crystal's structure and ground state.", "Its volume ends 7% smaller than in the measured structure from which it began. The calculation leaves out thermal and zero-point expansion."]}, "run_times": {"this_property": ["Our DFT code, r²SCAN+rVV10 single point with Bader charges (72 atoms, 72 k-points): 64 s on 16 vCPUs (AMD EPYC)."]}}